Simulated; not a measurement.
{"formula": "BeNiGe2O6", "space_group": "C2/c", "property": "electric field gradients and quadrupole couplings", "method": {"name": "r²SCAN+U (U = 2.4 eV on Ni)", "program": "our DFT code", "known_error": "In our tests on 74 crystals, none a known magnet or with a U, 83 quadrupole couplings lay typically 10% from the measured ones, but small ones can be far off, and in four salts with nearly degenerate d orbitals Fe's Mössbauer splittings were mostly 1.6 to 3 times too large."}, "notes": ["The gradients are for atoms at rest. Vzz is the tensor's principal value of largest size. A coupling is the size of eQVzz/h, for the isotope's tabulated quadrupole moment Q (Stone, IAEA, INDC(NDS)-0833, 2021). A site's number counts its element's sites in the structure's order.", "The gradient at Ni is less sure than the known error says. In our repeats of gradients over 0.3 × 10²¹ V/m² that passed our other checks, our DFT code's and VASP's sizes differed by over a quarter at 17 of 48 sites of Ni and 12 of 44 of Ir, against 4% of all others.", "The gradients are those of the magnetic state, whose order, uneven filling of the orbitals or slight distortion can give a site a gradient or an asymmetry that the structure's symmetry forbids. Where it makes a site's atoms differ, the largest is given. An NQR line leaves out the hyperfine field of that order, which would split it.", "The remaining notes are on the crystal's structure and ground state.", "In our tests on oxides of divalent Mn or Ni, the gap in r²SCAN with a U was mostly too narrow, by up to 1.8 eV.", "r²SCAN+U can choose the wrong magnetic order, or give one to a crystal that really has none."], "caution": "Some of these results are doubtful; see the notes after them.", "structure": {"cell": {"a": 9.569, "b": 9.308, "c": 5.211, "beta": 111.2}, "sites": [["Be", "4e", 0, 0.1906, 0.25], ["Ni", "4e", 0, 0.8988, 0.25], ["Ge", "8f", 0.1873, 0.4075, 0.699], ["O", "8f", 0.1025, 0.2477, 0.5587], ["O", "8f", 0.1138, 0.0845, 0.1616], ["O", "8f", 0.1357, 0.4423, 0.9831]], "relaxed_in": "r²SCAN+U (U = 2.4 eV on Ni)", "starting_structure": "a calculated one from the Alexandria database"}, "values": {"sites": {"Be": {"Vzz_1e21_V_per_m2": 0.3, "asymmetry": 0.76, "isotope": "9Be", "quadrupole_coupling_size_MHz": 0.389, "highest_NQR_line_MHz": 0.213}, "Ni": {"Vzz_1e21_V_per_m2": -4.55, "asymmetry": 0.13, "isotope": "61Ni", "quadrupole_coupling_size_MHz": 17.8, "highest_NQR_line_MHz": 8.94}, "Ge": {"Vzz_1e21_V_per_m2": -6.05, "asymmetry": 0.46, "isotope": "73Ge", "quadrupole_coupling_size_MHz": 28.7, "highest_NQR_line_MHz": 4.7}, "O1": {"Vzz_1e21_V_per_m2": 10.1, "asymmetry": 0.8, "Vzz_axis": "towards a neighbouring Ge", "isotope": "17O", "quadrupole_coupling_size_MHz": 6.28, "highest_NQR_line_MHz": 1.71}, "O2": {"Vzz_1e21_V_per_m2": 8.0, "asymmetry": 0.29, "Vzz_axis": "towards a neighbouring Ge", "isotope": "17O", "quadrupole_coupling_size_MHz": 4.95, "highest_NQR_line_MHz": 1.46}, "O3": {"Vzz_1e21_V_per_m2": 11.2, "asymmetry": 0.73, "Vzz_axis": "at 25° to its shortest bond (to Ge)", "isotope": "17O", "quadrupole_coupling_size_MHz": 6.92, "highest_NQR_line_MHz": 1.91}}}, "ground_state": {"method": "r²SCAN+U", "program": "our DFT code", "energy_above_hull_meV_per_atom": 66, "magnetic_order": "antiferromagnetic", "kind_of_order_is_decided_in_this_method": false}, "notes_on_the_results": {"notes": ["By Löwdin's projections, O1's p orbital along the axis of Vzz holds 1.53 electrons, and the two across it 1.79 each on average; O2's p orbital along the axis of Vzz holds 1.57 electrons, and the two across it 1.78 each on average; O3's p orbital along the axis of Vzz holds 1.50 electrons, and the two across it 1.78 each on average. These counts move charge from anions to cations, so they compare only between sites with like neighbours, and to about 0.03 electron. In our tests such counts followed large changes of a gradient, but not always those of about 10%.", "Where the asymmetry is near 1, Vzz's sign and axis say little.", "The remaining notes are on the crystal's structure and ground state.", "The magnetic order is undecided, since the lowest states are too close to rank with confidence.", "The gap depends on the order: in r²SCAN+U and on the same k-points, another state, with a net moment of 2.0 μB per formula unit, has a gap that is 0.08 eV narrower."]}, "run_times": {"this_property": ["Our DFT code, r²SCAN+U single point with electric field gradients (40 atoms, 80 k-points, spin-polarised): 60 s on 16 vCPUs (Intel Xeon).", "Our DFT code, r²SCAN+U single point (40 atoms, 80 k-points, spin-polarised): 95 s on 16 vCPUs (Intel Xeon).", "Together these used 41 vCPU-minutes."]}}